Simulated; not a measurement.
{"step": "a step that breaks Ga138–H267 and O268–H270 and forms Ga137–O268, Ga138–H270 and H267–H270, which the search gave in place of Ga–H + H₂O → Ga–OH + H₂", "site": "a dangling bond on Ga, backed by three N", "place": "0.7 Å into the GaN from interface 1, the Ga face, (0001), of GaN under SiO₂", "stack": "SiO₂ on the polar faces of GaN", "model": "The clean cell has 266 atoms and is 11.5 × 11.5 Å in the plane. It repeats 12 Å of GaN and 13 Å of amorphous SiO₂, with no vacuum. In the plane the GaN has r²SCAN's lattice constant (a = 3.184 Å). The film is one small, fully bonded network of about 2.3 g/cm³, which stands in for the glass. Interface 1 has 12 Ga–O bonds to the film. Interface 2 has seven N–Si and four N–Ga bonds to the film, with four Ga atoms in the film beside it. Both faces' bonding was chosen by counting electrons, to fill every bond and to offset the crystal's polarisation. The cell has one threefold Ga atom and three threefold O atoms. The cell is one of 48 networks that were annealed by switching bonds under a model of springs, with six H atoms on chosen sorts of site. The learned potential PET-MAD relaxed the lowest, and r²SCAN chose among eight for a low energy, a clean gap, a small field in the channel and a usual density. The cell was aged until 47 anneals and pushes with PET-MAD proposed nothing that r²SCAN put 0.01 eV lower. r²SCAN then relaxed its atoms and its period. A real interface has many local structures, and this is only one.", "method": "Plane-wave PAW DFT in our DFT code, with waves that fade out about a cutoff of 510 eV and end at 561, the one k-point (¼, ¼, ¼) and 0.01 eV of Gaussian smearing. A model of springs sketched routes for this step, with its possible partners and the sides from which they meet. A learned potential followed those, and proposed 3 routes. The meta-GGA r²SCAN took a single point at each one's top, and relaxed the ends of the lowest 2, with all atoms free in a fixed lattice. It ran a climbing-image nudged elastic band of five inner images on 1 of them. The screened hybrid HSE06 then relaxed that route's ends and band again. The values in the double range-separated hybrid HISS are single points on HSE06's structures. The values in r²SCAN+rVV10 and the GGA RPBE are single points on r²SCAN's structures. The periodic images of each stage's fitted dipole are removed by this study's own model of layered dielectrics. Every functional's start, top and end were solved with a search for lower electronic states. This is one step at one site of one model, and another mechanism can be lower. The energies have no vibrations, tunnelling or temperature.", "known_errors": "Against 10 measured activation energies of H₂'s reaction with dangling bonds and of the H's loss, with zero-point terms, HSE06 was 0.35 eV off on average (16% of their size). That missed our marks, but beat predicting no change between like cases. The others' mean misses were: HISS 0.36 eV (17%), r²SCAN 0.39 eV (18%). At the Si and Ge of a channel, its barriers counted from H₂ in the gas were on average 0.33 eV too low (21%), and its energies to free an H atom 0.48 eV too high (18%). Some of the measured barriers count from H₂ dissolved in the oxide, which could move that first error by 0.1 eV (6%) either way. Those are all in Si, SiGe, SiC or SiO₂, and no other material's, passivant's or step's energy was checked. In 162 cases drawn at random, a wider search from another seed found a top over 0.1 eV lower in r²SCAN for 11, by up to 1.05 eV (65% of its barrier). In 124 cases, VASP's r²SCAN barrier on the same structures differed by 0.01 eV on average (0.9%).", "notes": ["The path was begun for the named step, so a more direct one between these ends can be much lower."], "conventions": "The reaction energy is the end's less the start's. Each is this route's own local minimum, with the reactants or the products side by side, and their lowest form can lie well under it. Atoms keep their numbers in the clean stack, but for added ones and the site's own H, which follow those, and z runs across the layers. Each near atom is given in one periodic image, so a bond may cross the cell's edge. An IAO charge is an atom's charge in our DFT code's intrinsic atomic orbitals.", "bonds_in_HSE06": {"broken": ["Ga138–H267", "O268–H270"], "formed": ["Ga137–O268", "Ga138–H270", "H267–H270"]}, "barrier_eV": {"HSE06": 1.05, "HISS": 1.11, "r²SCAN": 0.98, "r²SCAN+rVV10": 0.97, "RPBE": 0.96}, "reverse_barrier_eV": {"HSE06": 0.04, "HISS": 0.02, "r²SCAN": 0.05, "r²SCAN+rVV10": 0.05, "RPBE": 0.05}, "reaction_energy_eV": {"HSE06": 1.01, "HISS": 1.09, "r²SCAN": 0.93, "r²SCAN+rVV10": 0.92, "RPBE": 0.91}, "eV over the neutral passivated site alone and H₂O in the gas": {"start": {"HSE06": -1.26, "HISS": -1.42, "r²SCAN": -1.48, "r²SCAN+rVV10": -1.71, "RPBE": -0.71}, "top": {"HSE06": -0.21, "HISS": -0.31, "r²SCAN": -0.51, "r²SCAN+rVV10": -0.73, "RPBE": 0.25}, "end": {"HSE06": -0.25, "HISS": -0.33, "r²SCAN": -0.56, "r²SCAN+rVV10": -0.79, "RPBE": 0.2}}, "agreement_of_the_functionals": {"spread_of_the_barrier": "0.15 eV, or 14% of HSE06's barrier", "all_give_the_reaction_energy_one_sign": true}, "paths": {"HSE06": {"distance_along_it_angstrom": [0.0, 0.89, 1.24, 1.93, 2.89, 3.69, 4.54], "uncorrected_energy_eV": [0.0, 0.14, 0.16, 0.28, 1.01, 1.05, 1.01], "lengths_angstrom": {"Ga137–O268": [3.33, 3.27, 3.26, 3.21, 3.12, 2.54, 2.08], "Ga138–H267": [1.53, 1.54, 1.55, 1.56, 1.82, 1.92, 1.98], "Ga138–O268": [3.53, 3.39, 3.33, 3.12, 3.03, 2.94, 2.87], "Ga138–H270": [3.54, 3.05, 2.88, 2.5, 1.99, 1.94, 1.94], "H267–H270": [2.62, 2.1, 1.93, 1.58, 0.82, 0.78, 0.77], "O268–H270": [0.98, 0.97, 0.97, 0.98, 1.61, 1.88, 2.09]}}, "r²SCAN": {"distance_along_it_angstrom": [0.0, 0.71, 1.55, 2.23, 2.92, 3.62, 4.73], "uncorrected_energy_eV": [0.0, 0.06, 0.18, 0.34, 0.93, 0.97, 0.92], "lengths_angstrom": {"Ga137–O268": [3.3, 3.23, 3.21, 3.11, 3.01, 2.59, 2.06], "Ga138–H267": [1.53, 1.53, 1.54, 1.56, 1.76, 1.9, 1.98], "Ga138–O268": [3.52, 3.35, 3.25, 3.05, 2.98, 2.95, 2.87], "Ga138–H270": [3.53, 3.23, 2.73, 2.39, 2.02, 1.95, 1.94], "H267–H270": [2.61, 2.27, 1.78, 1.49, 0.87, 0.79, 0.77], "O268–H270": [0.99, 0.98, 0.98, 0.99, 1.47, 1.86, 2.09]}}}, "hydrogen's_vibrations_in_r²SCAN": {"moving_atoms_with_all_others_held": ["H267", "H270"], "harmonic_modes_per_cm": {"start": [586, 615, 790, 1197, 2122, 3184], "top": [316, 335, 702, 980, 1171, 3687], "end": [247, 412, 546, 884, 1078, 3950]}, "note": "The top's unstable mode needs atoms that are held here, so it isn't among these, and the top's zero-point term keeps a mode too many.", "zero_point_energy_to_add_eV": {"barrier": {"H": -0.081, "D": -0.057}, "reverse_barrier": {"H": 0.005, "D": 0.003}, "reaction_energy": {"H": -0.085, "D": -0.06}}}, "rates": {"about": "Estimates as (kT/h) exp(−barrier/kT), with any zero-point term above, and with no entropy or tunnelling. They are for atoms that already lie as at that end, so the supply of a reactant isn't in them. A barrier under 0.15 eV has none, nor has a path with no top between its ends, or an end that is held or that lies over a dip. The isotope ratio is from the harmonic partition functions of the modes above. An error of 0.1 eV is a factor of 18 at 125 °C, and of 6 at 400 °C.", "forward at 125 °C": {"log10_per_second": {"HSE06": 0.7, "HISS": -0.1, "r²SCAN": 1.5, "r²SCAN+rVV10": 1.7, "RPBE": 1.8}, "spread_in_decades": 1.9, "rate_over_that_with_D_for_every_moving_H": 1.6}, "forward at 400 °C": {"log10_per_second": {"HSE06": 5.9, "HISS": 5.4, "r²SCAN": 6.4, "r²SCAN+rVV10": 6.5, "RPBE": 6.6}, "spread_in_decades": 1.2, "rate_over_that_with_D_for_every_moving_H": 1.2}}, "electrons_in_HSE06": {"gap of GaN, eV": 3.21, "start": {"iao_charges": {"H267": -0.14, "O268": -0.65, "H269": 0.41, "H270": 0.41, "Ga138": 0.66}}, "top": {"iao_charges": {"H267": 0.05, "O268": -0.77, "H269": 0.41, "H270": 0.12, "Ga138": 0.88}}, "end": {"iao_charges": {"H267": 0.08, "O268": -0.74, "H269": 0.41, "H270": 0.09, "Ga138": 0.89}}}, "ends_in_HSE06": {"start": [{"atom": "H267", "bonds_angstrom": {"Ga138": 1.534}}, {"atom": "O268", "bonds_angstrom": {"H270": 0.983, "H269": 0.99, "Ga136": 1.963}, "bond_angles_degrees": [103.5, 109.0, 129.6]}, {"atom": "H269", "bonds_angstrom": {"O268": 0.99}}, {"atom": "H270", "bonds_angstrom": {"O268": 0.983}}, {"atom": "Ga138", "bonds_angstrom": {"H267": 1.534, "N125": 1.944, "N124": 1.962, "N122": 1.971}, "bond_angles_degrees": [106.2, 106.4, 107.2, 110.8, 112.9, 113.3]}], "end": [{"atom": "H267", "bonds_angstrom": {"H270": 0.772}}, {"atom": "O268", "bonds_angstrom": {"H269": 0.962, "Ga136": 1.976, "Ga137": 2.084}, "bond_angles_degrees": [94.1, 125.1, 126.2]}, {"atom": "H269", "bonds_angstrom": {"O268": 0.962}}, {"atom": "H270", "bonds_angstrom": {"H267": 0.772, "Ga138": 1.938}, "bond_angles_degrees": [81.6]}, {"atom": "Ga138", "bonds_angstrom": {"N124": 1.879, "N125": 1.889, "N122": 1.897, "H270": 1.938}, "bond_angles_degrees": [94.8, 101.4, 108.8, 113.9, 114.0, 120.1]}]}, "near_atoms_in_HSE06_angstrom": {"start": {"H270": [-1.38, -1.42, 0.92], "H267": [0.31, 0.33, -0.05], "O268": [-1.39, -2.1, 0.21], "Ga138": [0.33, 0.41, -1.59], "O266": [1.01, -0.78, 2.0], "H269": [-1.96, -2.86, 0.5], "Si198": [-0.03, 0.31, 2.59], "N122": [-1.47, -0.1, -2.22], "O259": [0.27, 1.78, 1.99], "O151": [2.41, -1.62, -0.14], "O226": [-1.53, -0.34, 2.29], "N124": [1.58, -0.87, -2.4], "Ga136": [-1.81, -1.92, -1.7], "Si191": [2.46, -1.28, 1.47], "N125": [0.83, 2.16, -2.26], "Ga137": [1.33, -2.59, -1.63], "H155": [-0.74, 3.26, -0.06], "O229": [2.24, 2.74, 0.46], "Ga140": [3.31, -0.52, -1.61], "Ga141": [-0.52, 3.38, -1.56], "Si197": [1.37, 2.99, 1.8], "Ga143": [2.49, 2.65, -1.36], "N121": [-0.46, -3.25, -2.13], "Si189": [-3.14, -0.53, 2.61], "O228": [-3.51, -2.04, 2.15], "Ga107": [-1.42, -0.13, -4.19], "Ga109": [1.64, -0.9, -4.29], "Ga110": [0.8, 2.15, -4.17], "N93": [0.32, 0.39, -4.86], "O153": [-3.39, -3.78, 0.16], "Si185": [-4.41, -2.86, 1.05], "O154": [-0.65, -5.41, 0.3]}, "top, those over 0.1 Å from the start": {"H270": [0.0, 0.0, 0.0], "H267": [0.26, 0.74, 0.0], "O268": [-0.72, -1.73, -0.1], "Ga138": [0.26, 0.38, -1.89], "H269": [-0.93, -2.12, 0.75], "O226": [-1.49, -0.22, 2.44], "Ga136": [-1.83, -2.01, -1.59], "Ga137": [1.18, -2.6, -1.53], "N121": [-0.51, -3.32, -2.21], "O228": [-3.37, -2.03, 2.12], "O153": [-3.26, -3.72, 0.05], "Si185": [-4.25, -2.85, 1.01]}, "end, those over 0.1 Å from the start": {"H270": [0.16, 0.11, 0.03], "H267": [0.26, 0.87, 0.02], "O268": [-0.41, -1.89, -0.23], "Ga138": [0.25, 0.35, -1.89], "O266": [1.06, -0.67, 2.0], "H269": [-0.49, -2.09, 0.71], "Si198": [0.03, 0.38, 2.67], "N122": [-1.54, -0.18, -2.2], "O151": [2.49, -1.49, -0.09], "O226": [-1.46, -0.2, 2.41], "Ga136": [-1.84, -2.08, -1.58], "Si191": [2.53, -1.18, 1.51], "Ga137": [1.09, -2.61, -1.49], "N121": [-0.57, -3.37, -2.27], "O228": [-3.34, -2.01, 2.12], "Ga107": [-1.51, -0.2, -4.21], "O153": [-3.17, -3.62, -0.01], "Si185": [-4.2, -2.81, 0.99], "O154": [-0.5, -5.37, 0.26]}}, "run_times": ["r²SCAN relaxation in our DFT code (266 atoms): 59 s on 16 vCPUs (AMD EPYC).", "r²SCAN single point with a search for lower states in our DFT code, 4 runs (266 to 269 atoms): 194 to 414 s each on 16 vCPUs (AMD EPYC, Intel Xeon).", "sketches of the reaction's routes from a model of springs: 5 s on 2 vCPUs (AMD EPYC).", "searches for saddles and their ends with a learned potential, and not DFT (269 atoms): 104 s on one shared H100.", "r²SCAN single point in our DFT code, 3 runs (269 atoms): 65 to 111 s each on 16 vCPUs (Intel Xeon).", "r²SCAN relaxation of a reaction's end in our DFT code, 4 runs (269 atoms): 147 to 233 s each on 16 vCPUs (AMD EPYC, AMD EPYC 9755, Intel Xeon).", "r²SCAN elastic band in our DFT code (269 atoms): 1,516 s on 16 vCPUs (AMD EPYC 9755).", "HSE06 relaxation in our DFT code (266 atoms): 371 s on 16 vCPUs (AMD EPYC).", "HSE06 single point with a search for lower states in our DFT code (266 atoms): 41 s on one H200.", "HSE06 relaxation of a reaction's end in our DFT code, 2 runs (269 atoms): 317 to 1,006 s each on 16 vCPUs (AMD EPYC, Intel Xeon).", "HSE06 elastic band in our DFT code (269 atoms): 3,781 s on 32 vCPUs (Intel Xeon).", "HSE06 single point with a search for lower states in our DFT code, 3 runs (269 atoms): 783 to 914 s each on 32 vCPUs (AMD EPYC).", "HISS single point with a search for lower states in our DFT code, 3 runs (269 atoms): 822 to 1,043 s each on 32 vCPUs (AMD EPYC, Intel Xeon).", "HISS single point with a search for lower states in our DFT code (266 atoms): 93 s on one H200.", "RPBE single point with a search for lower states in our DFT code, 4 runs (266 to 269 atoms): 148 to 238 s each on 16 vCPUs (AMD EPYC, Intel Xeon).", "r²SCAN+rVV10 single point with a search for lower states in our DFT code, 4 runs (266 to 269 atoms): 163 to 237 s each on 16 vCPUs (AMD EPYC, Intel Xeon).", "r²SCAN displacements of hydrogen in our DFT code, 3 runs (269 atoms): 469 to 1,265 s each on 16 vCPUs (Intel Xeon)."]}